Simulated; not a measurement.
{"formula": "LaAlO3", "space_group": "Cmcm", "property": "point defect", "of": {"defect": "La vacancy", "site": ["La", "4a", 0, 0, 0]}, "method": {"name": "HSE06 supercell at one k-point, with the atoms held where r²SCAN left them after a search in PBEsol, and corrected for its size", "program": "VASP 6.6.1, with our DFT code for the band gap and the permittivities, and pydefect 0.10.1 for the correction", "known_error": "This sort of defect wasn't checked systematically, but donors' levels deeper than 0.1 eV were 0.3 eV from measured ones on average, and anion vacancies' 0.5 eV; it binds localised holes less deeply than our study in r²SCAN, by up to 2 eV in the widest gaps."}, "notes": ["Only the nearest neighbours are listed, so longer bonds may be left out.", "The remaining notes are on the crystal's structure and ground state.", "The gap in r²SCAN is typically 20 to 30% too narrow, by our tests."], "caution": "Some of these results are doubtful; see the notes after them.", "values": {"host_band_gap_eV": 6.08, "stable_charges": null, "transition_levels": [{"charges": "+3/+2", "above_valence_band_eV": null, "below_conduction_band_eV": null}, {"charges": "+2/-1", "above_valence_band_eV": null, "below_conduction_band_eV": null}, {"charges": "-1/-2", "above_valence_band_eV": 1.7, "below_conduction_band_eV": 4.38}, {"charges": "-2/-3", "above_valence_band_eV": 1.74, "below_conduction_band_eV": 4.34}]}, "structure": {"cell": {"a": 12.304, "b": 7.095, "c": 10.177}, "sites": [["La", "4a", 0, 0, 0], ["La", "8e", 0.3292, 0, 0], ["Al", "4c", 0, 0.406, 0.25], ["Al", "8g", 0.1289, 0.7944, 0.25], ["O", "4c", 0, 0.9042, 0.25], ["O", "8f", 0, 0.3118, 0.0911], ["O", "8g", 0.1191, 0.5458, 0.25], ["O", "16h", 0.1773, 0.1565, 0.5936]], "relaxed_in": "r²SCAN", "starting_structure": "a calculated one from the Alexandria database"}, "ground_state": {"method": "r²SCAN", "program": "our DFT code", "energy_above_hull_meV_per_atom": 50, "magnetic_order": "none"}, "notes_on_the_results": {"notes": ["Charges from +3 to −3 were calculated, in a supercell of 90 atoms whose images lie 10.2 Å apart. There, at one mean-value k-point, away from Γ, VASP relaxed 53 defect structures with PBEsol, and then, with r²SCAN, the best at each charge that the defect held. A relaxation stops, often at its first step in the second functional, once it is predicted to gain under 4 meV more in the first or 8 meV in the second, and that gain is counted. One that runs out of steps may have up to 50 meV left. The size correction (after Kumagai and Oba) uses a static permittivity of 10.8 to 15.0 by axis. Of two sites it is on the one that is lowest at a charge of −3, by 0.08 eV in PBEsol. Its other charges were started only there, and on another site its levels may differ.", "VASP then ran HSE06 on five of the defect's structures and on the perfect cell, with the atoms held. Those are the states that were stable in r²SCAN or might become so, and the hybrid hasn't tested any other charge. The valence-band top is the perfect cell's highest level, moved by r²SCAN's step from its k-point to the true top, and the gap of 6.1 eV is HSE06's by our DFT code.", "As the Fermi level rises through the gap, the defect's charge seems to go from +3 to +2, then −1, then −2, then −3. (+3/+2) isn't settled, and came out 0.84 eV above the valence-band top and 5.24 eV below the conduction-band bottom. (+2/−1) isn't settled: at a charge of +1, a further electron may well be held like the one before it, but this method can't show by how much. The charge of +2 may not be stable at all, since the state at a charge of 0 may lie lower. The charge of −1 may not be stable at all, since the state at a charge of +1 may lie lower. (−1/−2) lies 1.70 eV above the valence-band top and 4.38 eV below the conduction-band bottom. (−2/−3) lies 1.74 eV above the valence-band top and 4.34 eV below the conduction-band bottom.", "Counting from the valence-band top, the study from r²SCAN's energies, in the same gap, has (+3/+2) at 0.38 eV; (+2/−2) unsettled at 0.99 eV; (−2/−3) at 2.40 eV. That study's energy at a charge of −2 isn't plain r²SCAN's, whose self-interaction tends to spread a carrier. The trapped hole's energy is taken from its orbital, as calculated in the same structure without that carrier. Not all of that study's levels are settled.", "At a charge of −3, its 8 nearest O (at first 2.40 to 2.63 Å away) move by 0.1 to 0.3 Å outwards. At a charge of −2, with one unpaired electron and 86% of the atoms' spin on one O, its 8 nearest O (at first 2.40 to 2.63 Å away) move by up to 0.3 Å outwards. At a charge of −1, one O atom nearby moves 1.5 Å, and then has 1 O at 1.51 Å and 1 Al at 1.84 Å. At a charge of +2, with one unpaired electron and 70% of the atoms' spin on two O, one O atom nearby moves 3.0 Å towards the site, and then has 1 O at 1.49 Å and 1 Al at 1.81 Å, while one other O atom moves 1.8 Å towards the site, and 4 atoms have between them formed 2 O–O bonds of 1.42 to 1.49 Å. At a charge of +3, one O atom nearby moves 2.9 Å towards the site, and then has 1 O at 1.50 Å and 1 Al at 1.77 Å, while 2 other O atoms move 1.6 to 1.9 Å, and 6 atoms have between them formed 3 O–O bonds of 1.50 to 1.53 Å.", "At a charge of +2, HSE06 leaves a force of 2.6 eV/Å, net of any in the perfect cell, on an atom, so that state might gain up to some tenths of an eV by relaxing. With self-interaction taken out, the study in r²SCAN traps a hole 2.40 eV from the valence-band top, at a charge of −2. Methods can differ by half an eV or more on such a carrier, even on one structure.", "At a charge of +3 and +1 at least one starting structure didn't settle, or rearranged the whole cell, and is left out. At a charge of −1 or above, the vacancy's holes can bond the anions around it in many ways. So further starting structures brought those anions together, or moved one towards the empty site. The most promising new structures, if any, were also relaxed in r²SCAN, and count where it finds them clearly lower. A still lower one isn't ruled out. Much of the conduction-band bottom lies on La, whose 4f levels r²SCAN misplaces, so the defect's levels are less sure than usual.", "These further numbers aren't settled. By HSE06's own states, at +3, +2, −1, −2 and −3, (+2/−1) lies 1.00 eV above the valence-band top.", "The study in r²SCAN has these doubts, which the hybrid hasn't tested. With the Fermi level at the valence-band top, Al on La's site and a distant vacancy of Al together cost 2.8 eV less, so there this vacancy may turn into such a pair.", "The charge −2 is stable by only 0.02 eV, which is within this method's error, so it may not be stable at all. HSE06 often makes so wide a gap too narrow, by a few tenths of an eV or, in the widest, by over 2 eV, so levels may lie further from one edge or both than is given, and one just inside the true gap may be missed.", "The remaining notes are on the crystal's structure and ground state.", "The crystal lies 50 meV per atom above another structure of this formula, a measured one (COD 1521190) in space group R-3c."]}, "run_times": {"this_property": ["Our DFT code, r²SCAN single point (30 atoms, 24 k-points): 14 s on 4 vCPUs (AMD EPYC).", "Our DFT code, HSE06 single point with band energies (30 atoms, 18 k-points, bands at 1 k-point): 3.4 min on 16 vCPUs (AMD EPYC).", "Our DFT code, r²SCAN single point with band energies (30 atoms, 48 k-points, bands at 4 k-points): 19 s on 4 vCPUs (AMD EPYC).", "Our DFT code, r²SCAN DFPT Γ-point phonons, permittivity and Born charges with their ground state (30 atoms, 24 k-points, further k-points of its own for the field's response): 66 s on 16 vCPUs (AMD EPYC).", "pydefect, finite-size charge corrections, 70 runs: 2 to 7 s each on 4 vCPUs, summing to 3.3 min.", "Its runs, timed or not, include those on the perfect crystal, and the semilocal search for the defect's structures."]}}